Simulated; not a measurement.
{"formula": "NaLi2AsI6", "space_group": "R3", "property": "refractive index and optical absorption", "method": {"name": "r²SCAN with spin–orbit coupling, by independent particles, with the shift that would give HSE06's gap without the coupling, and without excitons, local fields or phonons", "program": "dft", "known_error": "In our tests it missed 15 measured gaps of compounds of Tl, Pb or Bi by 0.4 eV on average, mostly too low, and eight refractive indices were 4% too high."}, "notes": ["Each transition is smeared by 0.1 eV, which limits how well an onset is placed.", "The onsets share the error of HSE06's gap. In our tests on 150 semiconductors to which it gave 1 to 4 eV, HSE06 missed the measured gap by 0.3 eV on average, and was up to about 1 eV too narrow in ionic ones.", "The remaining notes are on the crystal's structure and ground state.", "The gap of a halide in r²SCAN+rVV10 is typically 25 to 35% too narrow, by our tests.", "With spin–orbit coupling a gap in r²SCAN+rVV10 is usually too narrow, so it needn't be nearer the real one than the gap without."], "structure": {"cell": {"a": 7.408, "c": 20.535}, "sites": [["Na", "3a", 0, 0, 0], ["Li", "3a", 0, 0, 0.1804], ["Li", "3a", 0, 0, 0.6951], ["As", "3a", 0, 0, 0.5111], ["I", "9b", 0.0085, 0.3355, 0.0994], ["I", "9b", 0.0392, 0.6923, 0.2606]], "relaxed_in": "r²SCAN+rVV10", "starting_structure": "a calculated one from the Alexandria database"}, "values": {"refractive_index_at_long_wavelengths": 2.43, "electronic_permittivity": 5.89, "refractive_index_at_589_nm": 2.72, "refractive_index_at_589_nm_by_polarisation": {"across c": 2.72, "along c": 2.71}, "birefringence_at_long_wavelengths": 0.005, "birefringence_at_589_nm": 0.016, "abbe_number": 5.0, "onset_of_direct_absorption_at_1_per_μm_eV": 2.8, "onset_above_band_gap_eV": 0.01, "onset_of_direct_absorption_at_10_per_μm_eV": 2.97, "direct_absorption_at_589_nm_per_μm": 0, "efficiency_of_an_ideal_solar_cell_0.5_μm_thick_by_direct_absorption_percent": 6.9}, "ground_state": {"method": "r²SCAN+rVV10", "program": "dft", "energy_above_hull_meV_per_atom": 40, "magnetic_order": "none"}, "notes_on_the_results": {"notes": ["Every transition is moved up by 0.49 eV, which without the coupling would make the least direct gap 3.11 eV, as in HSE06. The coupling narrows r²SCAN's least direct gap by 0.31 eV, to 2.31 eV, which the shift makes 2.80 eV. It narrows r²SCAN's band gap by 0.30 eV, and the same change turns the 3.10 eV in HSE06 into 2.80 eV.", "Up to 10 eV, the mean ε₂, smoothed by 0.1 eV, has peaks of 11 at 3.4 eV, 10 at 4.2 eV and 7.0 at 7.7 eV.", "Sunlight (AM1.5G) offers 3.1 mA/cm² above the band gap of 2.80 eV, of which a film 500 nm thick on a mirror, with no reflection at its front, absorbs 3.0. With only the radiative loss of a perfect absorber with that gap, a film's efficiency would be 6.9%.", "Without the coupling, by the same functional and shift, absorption would reach 1 per μm at 3.11 eV, which is 0.01 eV above its band gap of 3.10 eV; the index at 589 nm would be 2.66; the Abbe number would be 6.2; a film's efficiency would be 3.3%."]}, "run_times": {"this_property": ["r²SCAN single point, 2 runs (10 atoms): 8 s (3×3×3 k-mesh) and 24 s (5×5×5 k-mesh) on 4 vCPUs (Intel Xeon).", "r²SCAN single point with band energies, 3 runs (10 atoms, 3×3×3 k-mesh): from 24 s (bands at 38 k-points) to 32 s (bands at 52 k-points) on 4 vCPUs (Intel Xeon), summing to 82 s.", "HSE06 single point with band energies (10 atoms, 3×3×3 k-mesh, bands at 6 k-points): 20 s on 16 vCPUs (AMD EPYC).", "r²SCAN+SOC single point with band energies (10 atoms, 3×3×3 k-mesh, with a search for the band edges over many further k-points): 17 s on 16 vCPUs (Intel Xeon).", "r²SCAN+SOC single point with independent-particle optics (10 atoms, 4×4×4 k-mesh, 12×12×12 k-mesh for the optics, 246 bands): 4.5 min on 16 vCPUs (AMD EPYC).", "r²SCAN single point with independent-particle optics (10 atoms, 4×4×4 k-mesh, 12×12×12 k-mesh for the optics, 123 bands): 96 s on 16 vCPUs (Intel Xeon).", "r²SCAN single point with independent-particle optics (10 atoms, 4×4×4 k-mesh, 123 bands, k·p interpolation between the k-points): 72 s on 4 vCPUs (Intel Xeon).", "Together these used 2.0 vCPU-hours."]}}